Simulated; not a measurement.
{"formula": "Ir2NiSi", "space_group": "I4/mcm", "property": "surface energy and work function", "of": {"face": "(1 1 0)", "terminations": ["2 Ni, with Ir at 0.46 Å beneath it as cut", "Ir, with Ir2Si2 at 1.39 Å beneath it as cut"]}, "method": {"name": "r²SCAN on a slab", "program": "dft", "known_error": "In our r²SCAN tests on four faces of Fe and Ni, work functions were 0.25 to 1.0 eV too low, and Fe's mean surface energy matched measurement; other magnets' are untested."}, "notes": ["The slab was started in the crystal's magnetic order, and no other was tried at the face.", "The surface stress is rough: in our test on one face of a metal, it went from 0.8 to 1.9 N/m with the mesh and the thickness.", "The moments are sizes, for each element's outermost atoms, however deep those lie. Each is within a sphere whose radius is about 0.4 of its atom's shortest bond, so a change in that bond at the face changes the value by that alone.", "The cut breaks 28.6 Ir–Ni (2.69 Å), 14.3 Ir–Ir (2.69 Å), 14.3 Ir–Si (2.99 Å) and 14.3 Ni–Si (2.61 Å) bonds per nm², for the two new faces together.", "The slab's two sides differ, so its energy and stress are their means, and any pair of numbers is in the order of the terminations.", "The slab is bare and stoichiometric. A learned potential (PET-OMat) chose its cut and starting positions, from which r²SCAN relaxed it, with its middle held. A reconstruction may have been missed, and no other thickness was tried.", "The values leave out spin–orbit coupling."], "caution": "Some of these results are doubtful; see the notes after them.", "values": {"mean_surface_energy_J_per_m2": 2.83, "work_function_eV": [4.62, 4.35], "mean_tensile_surface_stress_averaged_over_directions_N_per_m": 1.4, "outer_atoms_move_out_from_slab_middle_A": [{"Ni": -0.24}, {"Ir": -0.09}], "moment_within_spheres_of_topmost_atoms_μB": [{"Ni": 0.75}, {"Ni": 0.27}], "their_moment_within_spheres_in_the_crystal_μB": [{"Ni": 0.4}, {"Ni": 0.4}]}, "structure": {"cell": {"a": 5.223, "c": 7.585}, "sites": [["Ir", "8h", 0.1878, 0.6878, 0], ["Ni", "4a", 0, 0, 0.25], ["Si", "4b", 0, 0.5, 0.25]], "relaxed_in": "r²SCAN", "starting_structure": "a calculated one, made by putting other elements into a structure from the Materials Project or the Crystallography Open Database and relaxing it with the learned potential PET-OMat", "slab": {"atoms": 24, "thickness_A": 11.1, "surface_cell": {"a": 5.29, "b": 5.29, "gamma": 91.5}}}, "ground_state": {"method": "r²SCAN", "program": "dft", "energy_above_hull_meV_per_atom": 2, "magnetic_order": "ferromagnetic"}, "notes_on_the_results": {"notes": ["Another cut of this face, which the learned potential puts about as low or lower, wasn't calculated to the end or failed a check.", "The remaining notes are on the crystal's structure and ground state.", "DFT often gives a metal weak moments that the real one lacks, so this one's may not be real."]}, "run_times": {"this_property": ["The learned potential PET-OMat, first guess at the structure, which DFT may not use (8 atoms): 8 s on 4 vCPUs (AMD EPYC).", "The learned potential PET-OMat, screening and relaxations of candidate slabs, 3 runs (at most 96 atoms): from 36 s (1 face) to 2.4 min (12 faces) on 16 vCPUs (AMD EPYC), summing to 3.7 min.", "r²SCAN relaxation in a fixed cell, 4 runs (spin-polarised, cell with vacuum): from 1.9 min (24 atoms, 49 k-points, 5 steps) to 3.0 min (48 atoms, 25 k-points, 5 steps) on 16 vCPUs (Intel Xeon), summing to 9.5 min.", "r²SCAN single point, 8 runs (spin-polarised): from 46 s (8 atoms, 2,178 k-points) to 24 min (48 atoms, 64 k-points, cell with vacuum) on 16 vCPUs (Intel Xeon), summing to 36 min.", "Together these used 13 vCPU-hours.", "These runs were for 4 cuts of its faces together."]}}